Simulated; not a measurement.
{"formula": "YHS", "space_group": "P-6m2", "property": "electric field gradients and quadrupole couplings", "method": {"name": "r²SCAN", "program": "dft", "known_error": "In our tests on 74 crystals, 83 quadrupole couplings of various elements lay typically 10% from the measured ones, and within 25% four times in five, though small ones can be far off."}, "notes": ["The gradients are for atoms at rest. Vzz is the tensor's principal value of largest size. A coupling is the size of eQVzz/h, for the isotope's tabulated quadrupole moment Q (Stone, IAEA, INDC(NDS)-0833, 2021).", "Our tests had no ²H.", "The remaining notes are on the crystal's structure and ground state.", "The gap in r²SCAN is typically 20 to 30% too narrow, by our tests."], "structure": {"cell": {"a": 3.745, "c": 3.749}, "sites": [["Y", "1a", 0, 0, 0], ["H", "1c", "1/3", "2/3", 0], ["S", "1f", "2/3", "1/3", 0.5]], "relaxed_in": "r²SCAN", "starting_structure": "a calculated one, made by putting other elements into a structure from the Materials Project or the Crystallography Open Database and relaxing it with the learned potential PET-OMat"}, "values": {"sites": {"Y": {"Vzz_1e21_V_per_m2": 3.97, "asymmetry": 0.0}, "H": {"Vzz_1e21_V_per_m2": -0.56, "asymmetry": 0.0, "isotope": "2H", "quadrupole_coupling_size_MHz": 0.039, "highest_NQR_line_MHz": 0.029}, "S": {"Vzz_1e21_V_per_m2": 1.71, "asymmetry": 0.0, "Vzz_axis": "along c", "isotope": "33S", "quadrupole_coupling_size_MHz": 2.87, "highest_NQR_line_MHz": 1.44}}}, "ground_state": {"method": "r²SCAN", "program": "dft", "energy_above_hull_meV_per_atom": 0, "magnetic_order": "none"}, "notes_on_the_results": {"notes": ["By Löwdin's projections, S's p orbital along the axis of Vzz holds 1.55 electrons, and the two across it 1.60 each on average. These counts move charge from anions to cations, so they compare only between sites with like neighbours, and to about 0.03 electron. In our tests an imbalance of under 0.2 electron followed the gradient poorly."]}, "run_times": {"this_property": ["r²SCAN single point with electric field gradients (3 atoms, 10×10×10 k-mesh): 6 s on 4 vCPUs (Intel Xeon).", "r²SCAN single point (3 atoms, 10×10×10 k-mesh): 5 s on 4 vCPUs (Intel Xeon).", "Together these used 44 vCPU-seconds."]}}